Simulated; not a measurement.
{"formula": "CoNb3Te6", "space_group": "P6_322", "property": "band gap", "method": {"name": "HSE06, without phonons or spin–orbit coupling", "program": "dft", "known_error": "In our tests HSE06 left no gap in two magnets that are measured to have one of about 1 eV or more."}, "notes": ["The calculation keeps the crystal's symmetry, so it could miss a gap that needs orbitals or charges to order, or atoms to pair.", "The remaining notes are on the crystal's structure and ground state.", "A non-collinear magnetic order, of which none was calculated, may be lower.", "r²SCAN can give a metal moments that are too large, or that the real one lacks, and can choose the wrong order."], "values": {"band_gap_eV": 0.0}, "structure": {"cell": {"a": 6.517, "c": 13.366}, "sites": [["Co", "2c", "1/3", "2/3", 0.25], ["Nb", "2a", 0, 0, 0], ["Nb", "4f", "1/3", "2/3", 0.0023], ["Te", "12i", 0.0053, 0.3341, 0.6328]], "relaxed_in": "r²SCAN", "starting_structure": "a guess, made by putting other elements into another crystal's structure, and relaxing or resizing it with learned potentials"}, "ground_state": {"method": "r²SCAN", "program": "dft", "energy_above_hull_meV_per_atom": 62, "band_gap_eV": 0.0, "band_gap_with_spin_orbit_eV": 0.0, "magnetic_order": "antiferromagnetic"}, "run_times": {"this_property": ["HSE06 single point with band energies, 2 runs (40 atoms, 4 k-points, bands at 9 k-points, spin-polarised): 6.9 to 7.4 min each on 32 vCPUs (Intel Xeon).", "PBEsol+U single point, 6 runs (40 atoms, 4 k-points, spin-polarised): 46 to 98 s each on 4 vCPUs (Intel Xeon), summing to 6.4 min.", "PBEsol+U search for the lowest filling of the orbitals (40 atoms, 4 k-points, spin-polarised, light settings): 5.8 min on 16 vCPUs (Intel Xeon).", "Together these used 9.6 vCPU-hours."]}}